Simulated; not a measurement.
{"formula": "BaGaSnH", "space_group": "P3m1", "property": "refractive index and optical absorption", "method": {"name": "r²SCAN by independent particles, moved to HSE06's gap, without excitons, local fields, phonons or spin–orbit coupling", "program": "dft", "known_error": "In our tests on 54 crystals with direct gaps over 1.2 eV, it missed the refractive index measured below the gap by 3% on average, while Abbe numbers were about a quarter too high, and absorption near the edge was often only half the measured."}, "notes": ["The remaining notes are on the crystal's structure and ground state.", "With spin–orbit coupling a gap in r²SCAN is usually too narrow, so it needn't be nearer the real one than the gap without."], "caution": "Some of these results are doubtful; see the notes after them.", "structure": {"cell": {"a": 4.561, "c": 5.387}, "sites": [["Ba", "1a", 0, 0, 0], ["Ga", "1b", "1/3", "2/3", 0.4172], ["Sn", "1c", "2/3", "1/3", 0.5419], ["H", "1b", "1/3", "2/3", 0.0985]], "relaxed_in": "r²SCAN", "starting_structure": "a calculated one from the Materials Project"}, "values": {"refractive_index_at_long_wavelengths": 3.77, "electronic_permittivity": 14.2, "refractive_index_at_589_nm": 4.65, "refractive_index_at_589_nm_by_polarisation": {"across c": 4.9, "along c": 4.14}, "birefringence_at_long_wavelengths": 0.845, "birefringence_at_589_nm": 0.751, "abbe_number": null, "onset_of_direct_absorption_at_1_per_μm_eV": 0.85, "onset_above_band_gap_eV": 0.03, "onset_of_direct_absorption_at_10_per_μm_eV": 1.53, "direct_absorption_at_589_nm_per_μm": 21, "efficiency_of_an_ideal_solar_cell_0.5_μm_thick_by_direct_absorption_percent": 25.4}, "ground_state": {"method": "r²SCAN", "program": "dft", "energy_above_hull_meV_per_atom": 0, "magnetic_order": "none"}, "notes_on_the_results": {"notes": ["Every transition is moved up by 0.27 eV, which makes the least direct gap 0.82 eV, as in HSE06. That is also its band gap.", "The transition across r²SCAN's least direct gap, at A, is allowed: its Kane energy 2|p|²/m is 12.96 eV, as a mean over polarisations (19 across c and 0.00 along c). That is summed over the 2 transitions within about 0.03 eV of the lowest.", "Some polarisation reaches 1 per μm at 0.84 eV, and at 1.47 eV all of them do, a spread of 0.63 eV. By axis, it is first reached at 0.84 eV across c and 1.47 eV along c.", "Up to 8 eV, the mean ε₂, smoothed, has a peak of 25 at 2.7 eV.", "Light of 589 nm lies above the direct gap, so the index there is the real part of a complex one, which we haven't tested and which can change fast with the wavelength. The mean index rises by 0.3501 from 656 to 486 nm, for an Abbe number of 10.5, which doesn't count, since the crystal absorbs at or near those wavelengths.", "Sunlight (AM1.5G) offers 53.2 mA/cm² above the band gap of 0.82 eV, of which a film 500 nm thick on a mirror, with no reflection at its front, absorbs 51.5. With only the radiative loss of a perfect absorber with that gap, a film's efficiency would be 25.4%.", "Spin–orbit coupling, which is left out, narrows the least direct gap by 0.15 eV, and may move the onsets by as much.", "The onsets share the error of HSE06's gap. In our tests on 27 semiconductors to which it gave under 1 eV, HSE06 missed the measured gap by 0.2 eV on average.", "The remaining notes are on the crystal's structure and ground state.", "At its size, the gap in r²SCAN is typically 20 to 40% too narrow, by our tests, and can be under half the real one."]}, "run_times": {"this_property": ["HSE06 single point (4 atoms, 144 k-points): 11 s on 16 vCPUs (AMD EPYC).", "r²SCAN single point with independent-particle optics, 2 runs (4 atoms, 448 k-points): 12 s (1 k-point for the optics, 12 empty bands) and 2.8 min (24 empty bands) on 4 vCPUs (AMD EPYC).", "Together these used 15 vCPU-minutes."]}}